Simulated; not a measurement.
{"material": "amorphous Cu₅₀Nb₁₂.₅Ni₁₂.₅Ti₁₂.₅Zr₁₂.₅", "nominal_atomic_percent": {"Cu": 50.0, "Nb": 12.5, "Ni": 12.5, "Ti": 12.5, "Zr": 12.5}, "how_its_cells_were_made": "The learned potential PET-MAD-S 1.6 cooled 6 melts of about 96 atoms (starting temperature 1800 to 2000 K) at 14 to 43 K/ps, with its pressure corrected to DFT's, to 45% of their starting temperature, and then to 300 K in a few ps. VASP, in r²SCAN at one k-point, without spin, then relaxed each glass's atoms and volume at 0 K. So fast a quench leaves more disorder than a real glass has, and the composition may really crystallise or unmix.", "cell": "Number 6 of 6. One cell's values scatter about the glass's.", "atoms_in_the_cell": {"Cu": 48, "Nb": 12, "Ni": 12, "Ti": 12, "Zr": 12}, "structure": {"method": "A learned potential's quench, relaxed in r²SCAN by VASP.", "cubic_cell_side_angstrom": 11.128, "positions_angstrom": {"Cu": [[6.84, 0.44, 3.23], [0.7, 8.91, 7.05], [7.33, 10.01, 5.35], [0.48, 4.31, 8.15], [8.07, 3.15, 9.38], [7.75, 0.45, 10.0], [7.1, 10.42, 1.03], [4.19, 9.37, 9.37], [2.71, 4.25, 4.23], [5.38, 0.19, 10.53], [7.62, 7.44, 1.09], [4.15, 2.29, 0.27], [0.65, 3.61, 5.79], [9.11, 1.79, 2.86], [4.94, 9.02, 0.57], [1.19, 5.79, 0.04], [0.45, 8.38, 11.07], [8.22, 1.19, 5.11], [0.47, 10.87, 2.31], [3.67, 8.23, 2.63], [2.62, 5.41, 8.98], [6.07, 2.02, 8.89], [9.57, 7.85, 7.31], [10.61, 8.18, 5.05], [10.65, 1.22, 5.43], [5.26, 6.65, 1.29], [2.98, 7.63, 8.03], [2.37, 5.34, 6.4], [10.04, 2.59, 7.29], [2.4, 1.09, 1.49], [5.73, 4.03, 10.68], [10.3, 4.73, 10.16], [1.7, 9.48, 9.21], [2.34, 3.1, 7.56], [4.14, 3.61, 9.02], [9.86, 10.22, 6.41], [9.24, 4.21, 2.58], [7.24, 2.83, 6.74], [6.27, 4.46, 8.24], [4.55, 5.89, 7.19], [9.09, 3.26, 0.47], [2.51, 9.76, 1.11], [3.01, 0.21, 10.39], [11.08, 1.92, 1.09], [0.2, 4.23, 1.46], [5.92, 10.84, 8.17], [2.48, 3.52, 1.76], [4.72, 11.11, 1.79]], "Nb": [[9.13, 3.73, 5.02], [0.66, 8.22, 2.55], [6.74, 3.17, 3.96], [0.72, 0.52, 7.83], [3.09, 10.1, 6.9], [5.36, 8.55, 7.06], [7.09, 6.9, 7.78], [4.65, 3.43, 6.08], [9.95, 9.96, 9.19], [10.1, 1.66, 9.7], [7.66, 5.67, 10.3], [4.25, 2.09, 3.4]], "Ni": [[7.22, 4.79, 1.37], [7.04, 7.66, 5.16], [9.31, 7.45, 10.02], [9.12, 7.8, 3.13], [0.88, 10.37, 4.97], [9.0, 6.36, 5.42], [9.24, 0.44, 0.84], [3.55, 5.09, 0.13], [4.63, 9.05, 4.78], [7.85, 9.44, 7.59], [6.82, 5.13, 5.86], [0.11, 6.19, 6.47]], "Ti": [[2.95, 7.6, 10.94], [5.03, 6.52, 9.64], [9.44, 9.26, 0.9], [2.87, 10.56, 3.7], [2.53, 1.43, 5.7], [7.62, 5.92, 3.42], [8.32, 0.73, 7.6], [4.91, 4.32, 2.11], [9.99, 6.42, 1.14], [0.63, 11.03, 10.91], [3.77, 1.13, 8.23], [2.53, 6.05, 2.29]], "Zr": [[9.08, 5.04, 7.68], [4.85, 6.21, 4.52], [6.81, 2.04, 1.04], [5.36, 0.6, 5.6], [2.26, 7.82, 5.11], [6.35, 8.82, 2.97], [6.93, 8.89, 9.94], [9.47, 10.31, 3.71], [0.46, 6.97, 8.86], [0.08, 5.65, 3.97], [1.67, 3.01, 10.32], [0.87, 2.24, 3.48]]}}, "density": {"method": "The volume that VASP's r²SCAN gave after the learned potential's quench.", "known_error": "Against 31 measured amorphous metals it was 3% high on average, and its root-mean-square error in a change was 9%.", "g_per_cm3": 7.88}, "resistivity": {"method": "Calculated by the Kubo–Greenwood formula, in r²SCAN without spin, by our plane-wave PAW DFT code, at 500 eV on a shifted 3×3×3 mesh. The formula's delta function is broadened to a half-width of 0.1 eV at 1/e of its height. The conductivity is averaged over the axes. The structure is VASP's relaxed one, with no thermal motion, so the temperature enters only by the Fermi function. Spin–orbit coupling, localisation beyond the cell, and a real sample's impurities, voids and surfaces are left out.", "known_error": "It narrowly missed our bar on 93 measured amorphous metals with under 40% of Mn, Fe and Co. It was about 10% low on average, and the root-mean-square error of the logarithm was 26% (32% among films), against 53% for one constant. By a split made afterwards, the 71 that are based on transition metals give 21% against 28%, with 83% of clearly different pairs in the right order, where our bar is 85%. All ten that measure over 300 µΩ cm came out at 0.4 to 0.7 of that. Only one of the 93 held nitrogen, and none was a boride or phosphide of an early transition metal.", "at_300_k_microohm_cm": 165.0, "at_other_broadenings_microohm_cm": {"0.05 eV": 167.0, "0.2 eV": 155.0, "0.4 eV": 150.0}, "notes_on_the_results": {"cautions": ["Among the checked alloys that were calculated at 100 to 200 µΩ cm, one constant did as well as this method (22%), so a small difference from another such alloy may not be real."]}}, "density_of_states": {"method": "Our sums over the same levels, in r²SCAN without spin, by our plane-wave PAW DFT code, each broadened by exp(−x²/s²) with s = 0.15 eV, and counting both spins.", "known_error": "It wasn't checked against measurements. A measured Sommerfeld coefficient is larger than the bare one, by the electrons' coupling to vibrations and spins.", "at_the_fermi_level_per_ev_and_atom": 0.72}, "run_times": ["r²SCAN ground state and Kubo–Greenwood sums in our DFT code (96 atoms): 291 s on 16 vCPUs (AMD EPYC)."]}